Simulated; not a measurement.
{"formula": "BaPdO3", "space_group": "P6_3mc", "property": "elastic stiffness", "method": {"name": "r²SCAN, from the stresses under strains of about 1% with the atoms relaxed, at 0 K", "program": "dft", "known_error": "In our tests of r²SCAN on semiconductors and insulators without moments, the bulk modulus was typically 6% from the measured one (167 crystals), and the shear modulus 4%, mostly too high (57)."}, "notes": ["The constants are the independent ones, in Voigt's notation, with x along a and y in the plane of a and b.", "The first three moduli are a polycrystal's, as Hill's means of Reuss's and Voigt's bounds, and they give the sound speeds and the Debye temperature. The hydrostatic bulk modulus is a single crystal's, in the limit of zero pressure. The minimum conductivity is Cahill's estimate of what vibrations alone would carry in the same solid fully disordered, at high temperature, and isn't the crystal's.", "An elastically stable crystal can still have unstable vibrations.", "The remaining notes are on the crystal's structure and ground state.", "In our tests on compounds of Rh, Ir, Pd, Pt or Au with oxygen or a halogen, the gap in r²SCAN was typically 30 to 50% narrower than HSE06's, which may itself be too wide."], "caution": "Some of these results are doubtful; see the notes after them.", "values": {"bulk_modulus_GPa": 69.8, "shear_modulus_GPa": 26.5, "young_modulus_GPa": 70.7, "poisson_ratio": 0.33, "elastically_stable": true, "elastic_constants_GPa": {"C11": 125, "C12": 43.8, "C13": 25.3, "C33": 196, "C44": 9.2}, "density_g_per_cm3": 6.42, "hydrostatic_bulk_modulus_GPa": 69.1, "bulk_modulus_bounds_GPa": [69.1, 70.5], "shear_modulus_bounds_GPa": [17.9, 35.2], "universal_anisotropy_index": 4.8, "bulk_over_shear_modulus": 2.63, "young_moduli_along_x_y_z_GPa": [108, 108, 188], "linear_compressibilities_along_x_y_z_per_TPa": [5.38, 5.38, 3.72], "longitudinal_sound_speed_km_per_s": 4.05, "transverse_sound_speed_km_per_s": 2.03, "mean_sound_speed_km_per_s": 2.28, "debye_temperature_K": 275, "minimum_lattice_thermal_conductivity_W_per_m_K": 0.74}, "structure": {"cell": {"a": 5.72, "c": 5.326}, "sites": [["Ba", "2b", "1/3", "2/3", 0], ["Pd", "2a", 0, 0, 0.1528], ["O", "6c", 0.1525, 0.8475, 0.401]], "relaxed_in": "r²SCAN", "starting_structure": "a calculated one from the Open Quantum Materials Database"}, "ground_state": {"method": "r²SCAN", "program": "dft", "energy_above_hull_meV_per_atom": 16, "magnetic_order": "none"}, "notes_on_the_results": {"notes": ["The crystal is so anisotropic that its polycrystal's shear modulus, and what follows from that, is only a rough guide.", "The remaining notes are on the crystal's structure and ground state.", "The crystal lies 16 meV per atom above another structure of this formula, one built by analogy with a form of BaMnO₃, in space group P6_3cm."]}, "run_times": {"this_property": ["r²SCAN relaxation in a fixed cell for the elastic constants, 3 runs (10 atoms, 150 k-points): from 13 s (1 step) to 24 s (4 steps) on 4 vCPUs (AMD EPYC), summing to 58 s.", "r²SCAN relaxation in a fixed cell for the elastic constants, 2 runs (10 atoms, 150 k-points, 5 steps): 15 s each on 16 vCPUs (AMD EPYC).", "Together these used 12 vCPU-minutes."]}}